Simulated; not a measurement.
{"formula": "Ra2HgO2I2", "space_group": "C2/m", "property": "spin–orbit splittings at the band edges", "method": {"name": "r²SCAN with spin–orbit coupling", "program": "dft", "known_error": "In our tests on 11 semiconductors with no atom heavier than tellurium, r²SCAN's split-off energies were typically 5% under the measured ones (in Carrier and Wei, arXiv:cond-mat/0403409), while its gaps are usually too narrow, and its spin splittings have had only one test against measurement (Sakano et al., arXiv:1205.3005)."}, "notes": ["The bands, and so the gap, were made self-consistent with spin–orbit coupling, with no atom moved.", "The crystal has an inversion, which with time reversal keeps every level twofold, so no band's spins are split.", "Coordinates of k are in the reciprocal axes of the conventional cell.", "The remaining notes are on the crystal's structure and ground state.", "Nearly all the compounds of Ra from which the hull is built are copies of like elements' compounds, so a missing competing phase is likelier than usual.", "The gap in r²SCAN+rVV10 is typically 20 to 30% too narrow, by our tests.", "With spin–orbit coupling a gap in r²SCAN+rVV10 is usually too narrow, so it needn't be nearer the real one than the gap without."], "values": {"r²SCAN_gap_without_the_coupling_eV": 3.56, "r²SCAN_gap_with_the_coupling_eV": 3.36, "valence_top_at": "zone-boundary point k = (0, 0, 0.5)", "conduction_bottom_at": "Γ", "valence_spin_splitting_meV": 0, "valence_spin_splitting_coefficient_α_eV_Å": 0, "conduction_spin_splitting_meV": 0, "conduction_spin_splitting_coefficient_α_eV_Å": 0}, "structure": {"cell": {"a": 12.649, "b": 4.51, "c": 8.967, "beta": 123.35}, "sites": [["Ra", "4i", 0.1989, 0, 0.7735], ["Hg", "2a", 0, 0, 0], ["O", "4i", 0.1777, 0, 0.0584], ["I", "4i", 0.4255, 0, 0.6433]], "relaxed_in": "r²SCAN+rVV10", "starting_structure": "a guess, made by putting other elements into another crystal's structure, with its cell estimated from like compounds, by learned potentials and a fit to DFT's volumes"}, "ground_state": {"method": "r²SCAN+rVV10", "program": "dft", "energy_above_hull_meV_per_atom": 0, "magnetic_order": "none"}, "notes_on_the_results": {"notes": ["Without the coupling, neither edge is a threefold level that lies clear of the other bands, so no split-off energy is given."]}, "run_times": {"this_property": ["r²SCAN single point, 2 runs (7 atoms): 11 s (45 k-points) and 27 s (192 k-points) on 4 vCPUs (Intel Xeon).", "r²SCAN single point with band energies, 3 runs (7 atoms, 45 k-points): from 19 s (bands at 15 k-points) to 27 s (bands at 48 k-points) on 4 vCPUs (Intel Xeon), summing to 66 s.", "r²SCAN+SOC single point with band energies (7 atoms, 45 k-points, with a search for the band edges over many further k-points): 3.1 min on 16 vCPUs (Intel Xeon).", "Together these used 56 vCPU-minutes."]}}